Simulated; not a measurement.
{"formula": "YHfPt4Si2", "space_group": "Amm2", "property": "Bader charges", "method": {"name": "r²SCAN, with Bader's analysis of the density", "program": "our DFT code", "known_error": "In our tests on over 100 crystals, our DFT code's and VASP's mean charges of an element differed by 0.01 e in the median, and by about 0.3 e at most, in perchlorates, where our DFT code's match a calculation with all the electrons."}, "notes": ["Sites are numbered by element in the order of the structure's list, and are given only where an element's atoms differ by 0.05 e or more.", "A Bader charge is not an oxidation state: in a salt it's usually smaller, and in an alloy it also counts how the atoms share the space.", "Our own script averages the atoms' charges, and gives any maximum of the density on a bond between two like atoms of a non-metal or metalloid to those atoms.", "Electrons between the atoms, as in an electride, count as an atom's unless the density has a maximum there.", "The values leave out spin–orbit coupling."], "values": {"mean_charges_e": {"Y": 1.78, "Hf": 1.91, "Pt": -1.27, "Si": 0.7}, "charges_of_unlike_sites_e": {"Pt1": -1.32, "Pt2": -1.23, "Si1": 0.58, "Si2": 0.82}, "mean_basin_volumes_Å3": {"Y": 13.2, "Hf": 13.2, "Pt": 21.0, "Si": 10.9}}, "structure": {"cell": {"a": 6.951, "b": 3.869, "c": 9.845}, "sites": [["Y", "2a", 0, 0, 0], ["Hf", "2b", 0.5, 0, 0.1109], ["Pt", "4c", 0.2065, 0, 0.697], ["Pt", "4c", 0.3025, 0, 0.4148], ["Si", "2a", 0, 0, 0.2846], ["Si", "2b", 0.5, 0, 0.8279]], "relaxed_in": "r²SCAN", "starting_structure": "a calculated one from the Open Quantum Materials Database"}, "ground_state": {"method": "r²SCAN", "program": "our DFT code", "energy_above_hull_meV_per_atom": 29, "magnetic_order": "none"}, "run_times": {"this_property": ["Our DFT code, r²SCAN single point with Bader charges (8 atoms, 750 k-points): 96 s on 4 vCPUs (AMD EPYC)."]}}